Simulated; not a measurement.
{"formula": "In4Ga3Sn", "space_group": "Pc", "property": "Mössbauer parameters", "of": {"nucleus": "119Sn"}, "method": {"name": "r²SCAN", "program": "dft", "known_error": "In our tests its isomer shifts missed 27 measured ones by 0.12 mm/s on average, and its splittings were typically a quarter off, and too large for tin(II)."}, "notes": ["The parameters are for atoms at rest. Velocities are for the γ ray of 23.87 keV. The splitting has the sign of eQVzz, for the excited level's tabulated quadrupole moment Q of −132 mb (Stone, IAEA, INDC(NDS)-0833, 2021).", "The isomer shift is against CaSnO₃ or SnO₂, from the density at the nucleus by a straight line that is fitted to the measured shifts of 27 sites. How well it ranks similar crystals hasn't been tested.", "Spin–orbit coupling is left out, which can move the gradients at and beside In and Sn. In our tests it moved some heavy elements' by next to nothing, and Bi's in Bi₂Se₃ by over half.", "Where the asymmetry is near 1, the signs and Vzz's axis say little.", "The remaining notes are on the crystal's structure and ground state.", "r²SCAN puts grey tin, the reference for Sn, about 0.1 eV per atom too far below white tin, the metal (against the real difference in Mehl et al., arXiv:2010.07168). So a metal's formation energy can be about 0.1 eV too high for each Sn atom, as our fit to measured intermetallics also finds, with a wide scatter. That changes its energy above the hull only where elemental Sn is a competing phase."], "caution": "The crystal's structure or ground state is in some doubt; see the notes after the results.", "values": {"sites": {"Sn": {"isomer_shift_mm_per_s": 2.56, "quadrupole_splitting_mm_per_s": 0.23, "Vzz_1e21_V_per_m2": -2.45, "asymmetry": 0.9, "Vzz_axis": "at 43° to its shortest bond (to Ga)"}}}, "structure": {"cell": {"a": 6.521, "b": 6.444, "c": 10.913, "beta": 123.54}, "sites": [["In", "2a", 0, -0.0034, 0], ["In", "2a", -0.018, 0.3459, 0.2055], ["In", "2a", 0.2973, 0.2226, 0.839], ["In", "2a", 0.3057, 0.6031, 0.05], ["Ga", "2a", 0.4953, 0.1889, 0.3954], ["Ga", "2a", 0.508, 0.1893, 0.1593], ["Ga", "2a", 0.786, 0.1258, 0.6832], ["Sn", "2a", 0.7468, 0.45, 0.8724]], "relaxed_in": "r²SCAN", "starting_structure": "a calculated one from the Alexandria database"}, "ground_state": {"method": "r²SCAN", "program": "dft", "energy_above_hull_meV_per_atom": 63, "magnetic_order": "none"}, "notes_on_the_results": {"notes": ["At Sn, a coarser mesh of k-points changes the quadrupole splitting by 0.02 mm/s.", "By Löwdin's projections, Sn's valence shell holds 1.45 s and 2.37 p electrons, of which the p orbital along the axis of Vzz holds 0.81 electrons, and the two across it 0.78 each on average. These counts move charge from anions to cations, so they compare only between sites with like neighbours, and to about 0.03 electron. In our tests an imbalance of under 0.2 electron followed the gradient poorly. In a few test crystals an s electron was worth about +3.6 mm/s of shift, and a p electron −0.4.", "The remaining notes are on the crystal's structure and ground state.", "The crystal's relaxation moved far from the starting structure."]}, "run_times": {"this_property": ["r²SCAN single point with electric field gradients, 2 runs (16 atoms): 33 s (240 k-points) and 64 s (490 k-points) on 16 vCPUs (AMD EPYC).", "r²SCAN single point (16 atoms, 240 k-points): 44 s on 16 vCPUs (AMD EPYC).", "Together these used 38 vCPU-minutes."]}}